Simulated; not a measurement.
{"formula": "BaZrO3", "space_group": "Imma", "property": "large polarons", "method": {"name": "r²SCAN, by Fröhlich's model and Feynman's solution of it, from the band masses, the Born charges and the vibrations at Γ", "program": "dft", "known_error": "In our tests on six simple semiconductors and halides, the electrons' coupling lay within 20% of the value that follows from measurements in five (listed by Devreese, arXiv:cond-mat/0004497) and was half of it in CuCl (whose measured phonon we took from memory), and holes, edges of d or f bands and compounds of Pb, Bi or Po weren't tested."}, "notes": ["Masses are in electron masses, at the polar phonons' energy from each band edge, and α is the Fröhlich coupling. The model leaves out short-range forces, which can trap a carrier whatever its α.", "The remaining notes are on the crystal's structure and ground state.", "The gap in r²SCAN is typically 20 to 30% too narrow, by our tests."], "caution": "Some of these results are doubtful; see the notes after them.", "structure": {"cell": {"a": 5.946, "b": 8.408, "c": 5.947}, "sites": [["Ba", "4e", 0, 0.25, 0.5], ["Zr", "4a", 0, 0, 0], ["O", "4e", 0, 0.25, 0.0098], ["O", "8g", 0.25, 0.5049, 0.25]], "relaxed_in": "r²SCAN", "starting_structure": "a calculated one from the Open Quantum Materials Database"}, "values": {"electron_frohlich_coupling": 2.27, "electron_polaron_binding_meV": 162, "electron_polaron_mass_m_e": 0.89, "hole_frohlich_coupling": 4.06, "hole_polaron_binding_meV": 299, "hole_polaron_mass_m_e": 5.5, "mean_longitudinal_polar_phonon_meV": 69}, "ground_state": {"method": "r²SCAN", "program": "dft", "energy_above_hull_meV_per_atom": 0, "magnetic_order": "none"}, "notes_on_the_results": {"notes": ["ε∞ is 4.48 and ε₀ is 53.3, and 1/ε∞ − 1/ε₀, as a mean over directions, is 0.204. The longitudinal polar modes that screen most lie between 47 and 86 meV.", "Electrons, at Γ: the conductivity mass is 0.56, and α uses ⟨√m⟩² = 0.61, over 3 bands. Summed over the polar modes, α is 2.27, and with a mean phonon of 69 meV the length √(ħ/2mω) is 9.5 Å. The polaron is bound by 162 meV, and its mass is 0.89. The bands' mixing, which is left out, would make the polaron heavier. By direction and band, the masses run from about 0.37 to 2.0 or more, so one mass stands for them only roughly.", "Holes, at Γ: the conductivity mass is 2.0, and α uses ⟨√m⟩² = 2.0, over 3 bands. Summed over the polar modes, α is 4.06, and with a mean phonon of 69 meV the length √(ħ/2mω) is 5.3 Å. The polaron is bound by 299 meV, and its mass is 5.5. The bands' mixing, which is left out, would make the polaron heavier. By direction and band, the masses run from about 0.92 to 11 or more, so one mass stands for them only roughly. So heavy a carrier, with so short a length, may really be a small polaron, which this model doesn't describe. At 0.75 Å⁻¹ from this edge the band is still within 0.05 eV of it, where even the heaviest fitted mass would put it 0.19 eV away. So the band is flatter along that way than the model takes it to be, or has another valley there, and these carriers' values are rough.", "The lowest vibration at Γ, at 5 cm⁻¹, is too near zero to tell whether the crystal would distort.", "The remaining notes are on the crystal's structure and ground state.", "The crystal's relaxation began in space group Pnma with 20 atoms in the primitive cell, and ended within 0.03 Å of the higher symmetry of space group Imma."]}, "run_times": {"this_property": ["r²SCAN DFPT Γ-point phonons, permittivity and Born charges with their ground state (10 atoms, 4×4×4 k-mesh, further k-points of its own for the field's response): 16 s on 16 vCPUs (AMD EPYC).", "r²SCAN single point with band energies (10 atoms, 4×4×4 k-mesh, bands at 56 k-points): 11 s on 4 vCPUs (AMD EPYC).", "Together these used 5.0 vCPU-minutes."]}}